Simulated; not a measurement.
{"formula": "EuOs4Sb12", "space_group": "Im-3", "property": "the elastic constants, and the bulk, shear and Young's moduli, in a hybrid", "method": {"name": "small strains in a hybrid, starting from the crystal as relaxed in r²SCAN0", "program": "dft", "run_in": "r²SCAN0", "as_run": ["The DFT code strained the relaxed crystal in r²SCAN0. Its stresses aren't corrected for its coarse k-mesh, since we make no such correction for a magnetic insulator."], "in_general": "The crystal is strained slightly along each independent direction, in the hybrid that relaxed it and its own magnetic order. Each cell's atoms are relaxed on a coarse k-mesh, and r²SCAN's change of stress on a fine one corrects for that, except in a magnetic or correlated insulator, or where a strain nearly closes r²SCAN's gap. The moduli are Hill's means at 0 K. The DFT code relaxes the crystal and each strained cell's atoms, and gives the stresses. Our own scripts combine them and fit the constants."}, "notes": ["The DFT code strained the relaxed crystal in r²SCAN0. Its stresses aren't corrected for its coarse k-mesh, since we make no such correction for a magnetic insulator."], "values": {"bulk_modulus_in_GPa": 122, "shear_modulus_in_GPa": 72, "Young's_modulus_in_GPa": 180}, "structure": {"cell": {"a": 9.286}, "sites": [["Eu", "2a", 0, 0, 0], ["Os", "8c", 0.25, 0.25, 0.25], ["Sb", "24g", 0, 0.1574, 0.3438]], "relaxed_in": "r²SCAN0", "starting_structure": "a calculated one from the Materials Project"}, "notes_on_the_results": {"notes": ["Elastic constants in GPa (atoms relaxed under strains of about 1%): C₁₁ = 249, C₁₂ = 59.0, C₄₄ = 59.2.", "A polycrystal, by Hill's mean: bulk modulus 122 GPa, shear modulus 71.6 GPa, Young's modulus 180 GPa, Poisson's ratio 0.26."]}, "run_times": {"this_calculation": ["r²SCAN0 relaxation in a fixed cell for the elastic constants, 3 runs (34 atoms, 4 k-points, spin-polarised): from 47 s (3 steps) to 93 s (5 steps) on 32 vCPUs (AMD EPYC), summing to 3.4 min."]}}